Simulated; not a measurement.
{"formula": "TbBi2O4Cl", "space_group": "P4/mmm", "property": "Bader charges", "method": {"name": "r²SCAN, with Bader's analysis of the density", "program": "our DFT code", "known_error": "In our tests on ten compounds of lanthanides with 4f in the core, our DFT code's charge on the lanthanide was 0.03 to 0.08 e higher than VASP's, and no other element's differed by more."}, "notes": ["A Bader charge is not an oxidation state: in a salt it's usually smaller, and in an alloy it also counts how the atoms share the space.", "Our own script averages the atoms' charges, and gives any maximum of the density on a bond between two like atoms of a non-metal or metalloid to those atoms.", "The values leave out spin–orbit coupling.", "The remaining notes are on the crystal's structure and ground state.", "Tb is calculated as trivalent, with its 4f electrons held in the core, so their moment and levels are left out. Its PAW file is pslibrary's, regenerated with an added f projector that was set by agreement with VASP.", "Tb's filled 4f level can really lie above the anions' bands, and narrow the gap greatly.", "The gap in r²SCAN is typically 20 to 30% too narrow, by our tests.", "With spin–orbit coupling a gap in r²SCAN is usually too narrow, so it needn't be nearer the real one than the gap without.", "The ground state's values with spin–orbit coupling are our DFT code's without it, plus the changes that VASP finds in r²SCAN, since our DFT code can't add it with our PAW files that hold 4f electrons in the core."], "caution": "The crystal's structure or ground state is in some doubt; see the notes after the results.", "values": {"mean_charges_e": {"Tb": 2.25, "Bi": 1.89, "O": -1.31, "Cl": -0.78}, "mean_basin_volumes_Å3": {"Tb": 13.3, "Bi": 19.9, "O": 13.2, "Cl": 28.5}}, "structure": {"cell": {"a": 3.868, "c": 8.989}, "sites": [["Tb", "1a", 0, 0, 0], ["Bi", "2h", 0.5, 0.5, 0.2776], ["O", "4i", 0, 0.5, 0.1547], ["Cl", "1b", 0, 0, 0.5]], "relaxed_in": "r²SCAN", "starting_structure": "a measured one from the Crystallography Open Database"}, "ground_state": {"method": "r²SCAN", "program": "our DFT code", "energy_above_hull_meV_per_atom": 0, "magnetic_order_without_4f_moments": "none"}, "notes_on_the_results": {"notes": ["The remaining notes are on the crystal's structure and ground state.", "The ground state's band edges weren't searched for again with spin–orbit coupling, so its gap with that may be too wide."]}, "run_times": {"this_property": ["Our DFT code, r²SCAN single point with Bader charges (8 atoms, 294 k-points): 7 s on 4 vCPUs (AMD EPYC)."]}}